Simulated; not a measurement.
{"formula": "CdInPSe", "space_group": "R3m", "property": "self-trapping of a carrier as a small polaron", "of": {"carrier": "electron"}, "method": {"name": "r²SCAN+rVV10 supercell at one k-point, searched from several distortions in PBEsol, with the carrier's self-interaction avoided by taking its energy from an orbital of the distorted, neutral cell and its forces from a run with a twentieth of it", "program": "VASP 6.6.1, with our DFT code for the permittivities", "known_error": "In 34 cases in oxides and halides, of which only three were free holes, it agreed with measurement on whether a carrier traps itself."}, "notes": ["A starting distortion around a single atom was calculated for In, and for no other element."], "caution": "The crystal's structure or ground state is in some doubt; see the notes after the results.", "structure": {"cell": {"a": 4.211, "c": 20.953}, "sites": [["Cd", "3a", 0, 0, 0], ["In", "3a", 0, 0, 0.4903], ["P", "3a", 0, 0, 0.1207], ["Se", "3a", 0, 0, 0.6165]], "relaxed_in": "r²SCAN+rVV10", "starting_structure": "a calculated one, made by putting other elements into a structure from the Materials Project or the Crystallography Open Database and relaxing it with the learned potential PET-OMat"}, "values": {"trapping_energy_eV": 0.0}, "ground_state": {"method": "r²SCAN+rVV10", "program": "our DFT code", "energy_above_hull_meV_per_atom": 18, "magnetic_order": "none"}, "notes_on_the_results": {"notes": ["The supercell has 48 atoms, and its images lie 11.2 Å apart. In that cell, at one mean-value k-point, away from Γ, VASP relaxed two starting distortions with PBEsol, in which none bound the electron, and then the likeliest of them with r²SCAN+rVV10. In r²SCAN+rVV10, at that k-point, the undistorted cell's lowest empty orbital is 33% on P, 25% on In, 23% on Se and 19% on Cd, counting only what lies within spheres about the atoms, which would miss much of it if it is s-like.", "No self-trapped electron was found. From the likeliest starting structure it spread too far to count as localised in both functionals, even when the forces that it exerts on the atoms were artificially increased. So the trapping energy is given as 0. A large polaron, wider than the cell, isn't ruled out.", "The remaining notes are on the crystal's structure and ground state.", "At its size, the gap in r²SCAN+rVV10 is typically 20 to 40% too narrow, by our tests, and can be under half the real one."]}, "run_times": {"this_property": ["Our DFT code, r²SCAN single point, 2 runs (4 atoms): 6 s (108 k-points) and 8 s (392 k-points) on 4 vCPUs (AMD EPYC).", "Our DFT code, r²SCAN single point with band energies, 4 runs (4 atoms, 242 k-points): from 7 s (bands at 12 k-points) to 17 s (bands at 150 k-points) on 4 vCPUs (AMD EPYC), summing to 43 s.", "Our DFT code, r²SCAN DFPT Γ-point phonons, permittivity and Born charges with their ground state (4 atoms, 242 k-points, 1,323-point k-mesh for the density and further k-points of its own for the field's response): 41 s on 16 vCPUs (AMD EPYC)."]}}